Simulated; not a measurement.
{"series": "Quadrupole couplings: perfect cells of amorphous In–Zn oxide (In:Zn = 1:5)", "what_changes": "the cell, or the atom", "about": "These values are gathered from the members' own records, and the series may have further members that aren't given here. A pair of members is compared in the methods that have both. The methods disagree on it if two put it in opposite orders, each by more than any stated margin, and it's otherwise too close to tell if one is within that margin. Signs are counted likewise. A percentage is null where the mean size is within the margin. Agreement between methods doesn't show that they're right.", "quantities": [{"quantity": "the mean size of ¹¹⁵In's C_Q over a cell's atoms, in MHz", "methods_and_checks": ["Plane-wave PAW DFT in VASP 6.6.1, with the potentials In_d, Ga_d_GW, Zn, O and H, at 450 eV, in a periodic amorphous cell of about 72 metal atoms, made self-consistent at the one k-point (¼, ¼, ¼). Each run begins with a rough one in PBEsol, which in a charged cell gives a BRMIX warning, as it starts from neutral atoms. Every run is a single point at a structure that r²SCAN relaxed in our DFT code, in a cell that a learned potential had quenched. r²SCAN and LAK are meta-GGAs, and HSE06 is a screened hybrid. A quadrupole coupling, as NMR sees it, is C_Q = eQV_zz/h, where V_zz is the largest principal value in size of the electric field gradient at the nucleus, with the atoms at rest and no spin. η is that tensor's asymmetry, from 0 to 1, and near 1 the sign of C_Q means little. Q is 2.85783 for ²H, −25.58 for ¹⁷O, 772 for ¹¹⁵In, 107 for ⁷¹Ga and 122 for ⁶⁷Zn, in mb (Pyykkö, Mol. Phys. 116, 1328, 2018), the last good to 8%. The cores are frozen, so their polarisation is left out. Semicore r²SCAN frees the s and p shells under the metals' d shells, with their _sv_GW potentials at 520 eV. In, Ga and Zn count as bonded to O within 2.65, 2.35 and 2.5 Å, and to H within 2.45, 2.2 and 2.25, and H to O within 1.3. Against PySCF's r²SCAN with all electrons in 11 small molecules, the gradients at In, Ga and Zn were on average 10 to 12% too small with the usual potentials, and 2 to 4% with semicore ones, which free the next s and p shells. With either they were about 4% too small at O, and 3% too large at H. In four cells of amorphous InGaZnO₄, semicore potentials raised In's by 10%, Ga's by 9% and Zn's by 4%. No value here is corrected for that. In five defects' cells with the usual potentials, a cutoff of 600 eV or four k-points moved an element's in r²SCAN by under 1% on average. No larger cell was tried, and no second code has repeated a film. Against seven measured couplings of Zn, Ga and O in crystalline oxides and hydroxides, r²SCAN's median miss was 20%, which misses our bar of 15%, LAK's 20% and HSE06's 18%. r²SCAN's were 20 to 26% too small at three Ga, 43% at the one Zn, and up to 17% too large at three O. With semicore potentials, which we tried afterwards, its median miss was 18%. We found none at In or H, or in a film."], "members": [{"member": "cell 1", "r²SCAN": 193.0, "LAK": 191.0, "HSE06": 204.0, "semicore r²SCAN": 211.0}, {"member": "cell 2", "r²SCAN": 143.0, "LAK": 142.0, "HSE06": 150.0, "semicore r²SCAN": 158.0}, {"member": "cell 3", "r²SCAN": 187.0, "LAK": 185.0, "HSE06": 197.0, "semicore r²SCAN": 204.0}, {"member": "cell 4", "r²SCAN": 169.0, "LAK": 167.0, "HSE06": 178.0, "semicore r²SCAN": 187.0}, {"member": "cell 5", "r²SCAN": 209.0, "LAK": 208.0, "HSE06": 222.0, "semicore r²SCAN": 231.0}, {"member": "cell 6", "r²SCAN": 195.0, "LAK": 193.0, "HSE06": 205.0, "semicore r²SCAN": 209.0}], "agreement": {"margin": 2.0, "all methods": {"on_each_member's_sign": {"agree": 6, "disagree": 0}, "on_each_pair's_order": {"agree": 14, "disagree": 0, "too_close_to_tell": 1}}, "LAK against r²SCAN": {"on_each_member's_sign": {"agree": 6, "disagree": 0}, "on_each_pair's_order": {"agree": 14, "disagree": 0, "too_close_to_tell": 1}, "mean_difference": -1.67, "mean_absolute_difference_as_percent_of_the_mean_size": 0.9, "mean_absolute_difference_in_changes_between_members_as_percent_of_their_mean_size": 1.9}, "HSE06 against r²SCAN": {"on_each_member's_sign": {"agree": 6, "disagree": 0}, "on_each_pair's_order": {"agree": 14, "disagree": 0, "too_close_to_tell": 1}, "mean_difference": 10.0, "mean_absolute_difference_as_percent_of_the_mean_size": 5.5, "mean_absolute_difference_in_changes_between_members_as_percent_of_their_mean_size": 8.7}, "semicore r²SCAN against r²SCAN": {"on_each_member's_sign": {"agree": 6, "disagree": 0}, "on_each_pair's_order": {"agree": 14, "disagree": 0, "too_close_to_tell": 1}, "mean_difference": 17.3, "mean_absolute_difference_as_percent_of_the_mean_size": 9.5, "mean_absolute_difference_in_changes_between_members_as_percent_of_their_mean_size": 12.1}}}, {"quantity": "the mean size of ⁶⁷Zn's C_Q over a cell's atoms, in MHz", "methods_and_checks": ["Plane-wave PAW DFT in VASP 6.6.1, with the potentials In_d, Ga_d_GW, Zn, O and H, at 450 eV, in a periodic amorphous cell of about 72 metal atoms, made self-consistent at the one k-point (¼, ¼, ¼). Each run begins with a rough one in PBEsol, which in a charged cell gives a BRMIX warning, as it starts from neutral atoms. Every run is a single point at a structure that r²SCAN relaxed in our DFT code, in a cell that a learned potential had quenched. r²SCAN and LAK are meta-GGAs, and HSE06 is a screened hybrid. A quadrupole coupling, as NMR sees it, is C_Q = eQV_zz/h, where V_zz is the largest principal value in size of the electric field gradient at the nucleus, with the atoms at rest and no spin. η is that tensor's asymmetry, from 0 to 1, and near 1 the sign of C_Q means little. Q is 2.85783 for ²H, −25.58 for ¹⁷O, 772 for ¹¹⁵In, 107 for ⁷¹Ga and 122 for ⁶⁷Zn, in mb (Pyykkö, Mol. Phys. 116, 1328, 2018), the last good to 8%. The cores are frozen, so their polarisation is left out. Semicore r²SCAN frees the s and p shells under the metals' d shells, with their _sv_GW potentials at 520 eV. In, Ga and Zn count as bonded to O within 2.65, 2.35 and 2.5 Å, and to H within 2.45, 2.2 and 2.25, and H to O within 1.3. Against PySCF's r²SCAN with all electrons in 11 small molecules, the gradients at In, Ga and Zn were on average 10 to 12% too small with the usual potentials, and 2 to 4% with semicore ones, which free the next s and p shells. With either they were about 4% too small at O, and 3% too large at H. In four cells of amorphous InGaZnO₄, semicore potentials raised In's by 10%, Ga's by 9% and Zn's by 4%. No value here is corrected for that. In five defects' cells with the usual potentials, a cutoff of 600 eV or four k-points moved an element's in r²SCAN by under 1% on average. No larger cell was tried, and no second code has repeated a film. Against seven measured couplings of Zn, Ga and O in crystalline oxides and hydroxides, r²SCAN's median miss was 20%, which misses our bar of 15%, LAK's 20% and HSE06's 18%. r²SCAN's were 20 to 26% too small at three Ga, 43% at the one Zn, and up to 17% too large at three O. With semicore potentials, which we tried afterwards, its median miss was 18%. We found none at In or H, or in a film."], "members": [{"member": "cell 1", "r²SCAN": 20.2, "LAK": 20.6, "HSE06": 20.8, "semicore r²SCAN": 20.9}, {"member": "cell 2", "r²SCAN": 19.3, "LAK": 19.6, "HSE06": 19.8, "semicore r²SCAN": 20.0}, {"member": "cell 3", "r²SCAN": 20.4, "LAK": 20.8, "HSE06": 20.9, "semicore r²SCAN": 21.1}, {"member": "cell 4", "r²SCAN": 20.1, "LAK": 20.5, "HSE06": 20.6, "semicore r²SCAN": 20.8}, {"member": "cell 5", "r²SCAN": 18.9, "LAK": 19.3, "HSE06": 19.4, "semicore r²SCAN": 19.6}, {"member": "cell 6", "r²SCAN": 20.7, "LAK": 21.1, "HSE06": 21.3, "semicore r²SCAN": 21.7}], "agreement": {"margin": 0.2, "all methods": {"on_each_member's_sign": {"agree": 6, "disagree": 0}, "on_each_pair's_order": {"agree": 13, "disagree": 0, "too_close_to_tell": 2}}, "LAK against r²SCAN": {"on_each_member's_sign": {"agree": 6, "disagree": 0}, "on_each_pair's_order": {"agree": 13, "disagree": 0, "too_close_to_tell": 2}, "mean_difference": 0.383, "mean_absolute_difference_as_percent_of_the_mean_size": 1.9, "mean_absolute_difference_in_changes_between_members_as_percent_of_their_mean_size": 4.0}, "HSE06 against r²SCAN": {"on_each_member's_sign": {"agree": 6, "disagree": 0}, "on_each_pair's_order": {"agree": 13, "disagree": 0, "too_close_to_tell": 2}, "mean_difference": 0.533, "mean_absolute_difference_as_percent_of_the_mean_size": 2.7, "mean_absolute_difference_in_changes_between_members_as_percent_of_their_mean_size": 6.5}, "semicore r²SCAN against r²SCAN": {"on_each_member's_sign": {"agree": 6, "disagree": 0}, "on_each_pair's_order": {"agree": 13, "disagree": 0, "too_close_to_tell": 2}, "mean_difference": 0.75, "mean_absolute_difference_as_percent_of_the_mean_size": 3.8, "mean_absolute_difference_in_changes_between_members_as_percent_of_their_mean_size": 12.1}}}, {"quantity": "the mean size of ¹⁷O's C_Q over a cell's atoms, in MHz", "methods_and_checks": ["Plane-wave PAW DFT in VASP 6.6.1, with the potentials In_d, Ga_d_GW, Zn, O and H, at 450 eV, in a periodic amorphous cell of about 72 metal atoms, made self-consistent at the one k-point (¼, ¼, ¼). Each run begins with a rough one in PBEsol, which in a charged cell gives a BRMIX warning, as it starts from neutral atoms. Every run is a single point at a structure that r²SCAN relaxed in our DFT code, in a cell that a learned potential had quenched. r²SCAN and LAK are meta-GGAs, and HSE06 is a screened hybrid. A quadrupole coupling, as NMR sees it, is C_Q = eQV_zz/h, where V_zz is the largest principal value in size of the electric field gradient at the nucleus, with the atoms at rest and no spin. η is that tensor's asymmetry, from 0 to 1, and near 1 the sign of C_Q means little. Q is 2.85783 for ²H, −25.58 for ¹⁷O, 772 for ¹¹⁵In, 107 for ⁷¹Ga and 122 for ⁶⁷Zn, in mb (Pyykkö, Mol. Phys. 116, 1328, 2018), the last good to 8%. The cores are frozen, so their polarisation is left out. Semicore r²SCAN frees the s and p shells under the metals' d shells, with their _sv_GW potentials at 520 eV. In, Ga and Zn count as bonded to O within 2.65, 2.35 and 2.5 Å, and to H within 2.45, 2.2 and 2.25, and H to O within 1.3. Against PySCF's r²SCAN with all electrons in 11 small molecules, the gradients at In, Ga and Zn were on average 10 to 12% too small with the usual potentials, and 2 to 4% with semicore ones, which free the next s and p shells. With either they were about 4% too small at O, and 3% too large at H. In four cells of amorphous InGaZnO₄, semicore potentials raised In's by 10%, Ga's by 9% and Zn's by 4%. No value here is corrected for that. In five defects' cells with the usual potentials, a cutoff of 600 eV or four k-points moved an element's in r²SCAN by under 1% on average. No larger cell was tried, and no second code has repeated a film. Against seven measured couplings of Zn, Ga and O in crystalline oxides and hydroxides, r²SCAN's median miss was 20%, which misses our bar of 15%, LAK's 20% and HSE06's 18%. r²SCAN's were 20 to 26% too small at three Ga, 43% at the one Zn, and up to 17% too large at three O. With semicore potentials, which we tried afterwards, its median miss was 18%. We found none at In or H, or in a film."], "members": [{"member": "cell 1", "r²SCAN": 2.4, "LAK": 2.28, "HSE06": 2.51, "semicore r²SCAN": 2.39}, {"member": "cell 2", "r²SCAN": 2.32, "LAK": 2.22, "HSE06": 2.41, "semicore r²SCAN": 2.31}, {"member": "cell 3", "r²SCAN": 2.39, "LAK": 2.29, "HSE06": 2.48, "semicore r²SCAN": 2.38}, {"member": "cell 4", "r²SCAN": 2.47, "LAK": 2.34, "HSE06": 2.58, "semicore r²SCAN": 2.46}, {"member": "cell 5", "r²SCAN": 2.36, "LAK": 2.24, "HSE06": 2.46, "semicore r²SCAN": 2.35}, {"member": "cell 6", "r²SCAN": 2.55, "LAK": 2.42, "HSE06": 2.65, "semicore r²SCAN": 2.54}], "agreement": {"margin": 0.02, "all methods": {"on_each_member's_sign": {"agree": 6, "disagree": 0}, "on_each_pair's_order": {"agree": 12, "disagree": 0, "too_close_to_tell": 3}}, "LAK against r²SCAN": {"on_each_member's_sign": {"agree": 6, "disagree": 0}, "on_each_pair's_order": {"agree": 13, "disagree": 0, "too_close_to_tell": 2}, "mean_difference": -0.117, "mean_absolute_difference_as_percent_of_the_mean_size": 4.8, "mean_absolute_difference_in_changes_between_members_as_percent_of_their_mean_size": 16.1}, "HSE06 against r²SCAN": {"on_each_member's_sign": {"agree": 6, "disagree": 0}, "on_each_pair's_order": {"agree": 13, "disagree": 0, "too_close_to_tell": 2}, "mean_difference": 0.1, "mean_absolute_difference_as_percent_of_the_mean_size": 4.1, "mean_absolute_difference_in_changes_between_members_as_percent_of_their_mean_size": 10.7}, "semicore r²SCAN against r²SCAN": {"on_each_member's_sign": {"agree": 6, "disagree": 0}, "on_each_pair's_order": {"agree": 14, "disagree": 0, "too_close_to_tell": 1}, "mean_difference": -0.01, "mean_absolute_difference_as_percent_of_the_mean_size": 0.4, "mean_absolute_difference_in_changes_between_members_as_percent_of_their_mean_size": 0.0}}}]}